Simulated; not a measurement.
{"formula": "Lu2Si2O7", "space_group": "C2/m", "property": "effective masses", "method": {"name": "r²SCAN without spin–orbit coupling or phonons, as the bare bands' conductivity masses, averaged over each edge's carriers at 300 K", "program": "The DFT code and BoltzTraP2 26.3.1"}, "notes": ["A carrier's mass is the harmonic mean over directions.", "The distance to the next band is the least at one k-point, among the states within 0.1 eV of the edge.", "r²SCAN puts lutetium's filled 4f level too high, so it may form the valence top here or mix into it, where a real crystal's doesn't.", "The remaining notes are on the crystal's structure and ground state.", "The gap in r²SCAN is typically 20 to 30% too narrow, by our tests."], "caution": "Some of these results are doubtful; see the notes after them.", "structure": {"cell": {"a": 6.758, "b": 8.83, "c": 4.727, "beta": 102.08}, "sites": [["Lu", "4g", 0, 0.3075, 0], ["Si", "4i", 0.22, 0, 0.4114], ["O", "2c", 0, 0, 0.5], ["O", "4i", 0.3846, 0, 0.7154], ["O", "8j", 0.2362, 0.1516, 0.2197]], "relaxed_in": "r²SCAN", "starting_structure": "a measured one from the Crystallography Open Database"}, "values": {"electron_mass_mₑ": 0.49, "electron_masses_by_direction_mₑ": {"at 18° from a": 0.47, "at 18° from the normal to the ab plane": 0.5, "along b": 0.51}, "electron_density_of_states_mass_mₑ": 0.49, "effective_density_of_conduction_states_at_300_K_per_cm3": 8.5e+18, "conduction_bottom_at": "Γ", "distance_to_the_next_conduction_band_eV": 1.51, "hole_mass_mₑ": 3.7, "hole_masses_by_direction_mₑ": {"at 35° from a": 2.2, "at 35° from the normal to the ab plane": 5.0, "along b": 6.1}, "hole_density_of_states_mass_mₑ": 4.7, "effective_density_of_valence_states_at_300_K_per_cm3": 2.6e+20, "valence_top_at": "Γ", "distance_to_the_next_valence_band_eV": 0.09}, "ground_state": {"method": "r²SCAN", "program": "dft", "energy_above_hull_meV_per_atom": 0, "magnetic_order": "none"}, "notes_on_the_results": {"on_the_method": {"known_error": "We have no test on bands as narrow as its holes', whose masses depend strongly on the functional, and whose real carriers often hop as small polarons, while in our tests the electrons' masses of 12 semiconductors were 8% off HSE06's."}}, "run_times": {"this_property": ["r²SCAN single point with band energies (11 atoms, 75 k-points, bands at 114 k-points): 9 s on 4 vCPUs (AMD EPYC).", "r²SCAN single point with band energies, 4 runs (11 atoms, 75 k-points): from 5 s (bands at 284 k-points) to 15 s (bands at 320 k-points) on 16 vCPUs (AMD EPYC), summing to 33 s.", "BoltzTraP2, band interpolation and Boltzmann transport (11 atoms, 5 bands, 532 irreducible k-points): 12 s on 4 vCPUs (AMD EPYC).", "Together these used 10 vCPU-minutes."]}}